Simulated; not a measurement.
{"formula": "Zr3SiO8", "space_group": "I-42m", "property": "Seebeck coefficient against doping and temperature", "of": {"carriers": "holes"}, "method": {"name": "Boltzmann equation at a constant relaxation time, on HSE06's bands with spin–orbit coupling, as our own script fitted them to its levels and r²SCAN's", "program": "The DFT code and BoltzTraP2 26.3.1"}, "notes": ["BoltzTraP2 interpolated the bands from 132 k-points that symmetry leaves distinct, and misses further points near the edges by about 1 meV.", "Each mass is that of one parabolic band with as many holes and the same conductivity or Seebeck coefficient.", "The values without an axis are for grains of all orientations side by side.", "While one sign of carrier conducts, the coefficient depends on how the relaxation time changes with energy, and not on its length. The second set of values has scattering in proportion to the density of states, which in doped crystals missed measurements by more, nearly always falling short, and sometimes had the wrong sign.", "Doping only moves the Fermi level in the static crystal's bands, which is crude at 10²¹ per cm³. Phonon drag and polarons are left out, and whether the crystal can be so doped or so heated isn't calculated.", "The remaining notes are on the crystal's structure and ground state.", "The gap in r²SCAN is typically 20 to 30% too narrow, by our tests."], "caution": "Some of these results are doubtful; see the notes after them.", "structure": {"cell": {"a": 4.966, "c": 10.455}, "sites": [["Zr", "2a", 0, 0, 0], ["Zr", "4d", 0, 0.5, 0.25], ["Si", "2b", 0, 0, 0.5], ["O", "8i", 0.1893, 0.1893, 0.1613], ["O", "8i", 0.201, 0.201, 0.4161]], "relaxed_in": "r²SCAN", "starting_structure": "a calculated one from the Open Quantum Materials Database"}, "values": {"net_doping_per_cm3": [1e+18, 1e+19, 1e+20, 1e+21], "seebeck_coefficient_microvolt_per_K": {"300 K": [713, 515, 323, 164], "600 K": [817, 619, 421, 229], "900 K": [852, 654, 456, 258]}, "seebeck_coefficient_with_scattering_by_density_of_states_microvolt_per_K": {"300 K": [609, 411, 222, 79], "600 K": [738, 540, 345, 168], "900 K": [806, 607, 410, 221]}, "seebeck_coefficient_by_axis_microvolt_per_K": {"a": {"300 K": [707, 509, 317, 161], "600 K": [820, 622, 425, 234], "900 K": [859, 660, 462, 265]}, "c": {"300 K": [725, 527, 334, 167], "600 K": [812, 613, 415, 220], "900 K": [840, 641, 443, 244]}}, "conductivity_over_relaxation_time_1e18_per_ohm_m_s": {"300 K": [0.011, 0.11, 1.0, 9.8], "600 K": [0.0088, 0.088, 0.88, 8.4], "900 K": [0.0074, 0.074, 0.74, 7.2]}, "conductivity_over_relaxation_time_by_axis_1e18_per_ohm_m_s": {"a": {"300 K": [0.01, 0.1, 1.0, 9.0], "600 K": [0.0084, 0.084, 0.84, 8.0], "900 K": [0.0073, 0.073, 0.72, 7.0]}, "c": {"300 K": [0.011, 0.11, 1.1, 11], "600 K": [0.0096, 0.096, 0.96, 9.2], "900 K": [0.0078, 0.078, 0.77, 7.4]}}, "fermi_level_below_the_valence_band_top_eV": {"300 K": [-0.14, -0.08, -0.02, 0.06], "600 K": [-0.35, -0.23, -0.11, 0.02], "900 K": [-0.59, -0.41, -0.23, -0.04]}, "conductivity_mass_in_electron_masses": {"300 K": [2.7, 2.7, 2.7, 2.9], "600 K": [3.2, 3.2, 3.2, 3.3], "900 K": [3.8, 3.8, 3.8, 3.9]}, "seebeck_mass_in_electron_masses": {"300 K": [5.5, 5.5, 5.7, 6.9], "600 K": [6.1, 6.1, 6.2, 6.2], "900 K": [5.4, 5.4, 5.3, 5.2]}, "highest_power_factor_over_relaxation_time_1e10_W_per_m_K2_s": {"300 K": 26, "600 K": 44, "900 K": 48}, "doping_at_that_power_factor_per_cm3": {"300 K": 1e+21, "600 K": 1e+21, "900 K": 1e+21}, "seebeck_coefficient_at_that_power_factor_microvolt_per_K": {"300 K": 164, "600 K": 229, "900 K": 258}, "gap_of_these_bands_eV": 5.65}, "ground_state": {"method": "r²SCAN", "program": "dft", "energy_above_hull_meV_per_atom": 47, "magnetic_order": "none"}, "notes_on_the_results": {"notes": ["The bands are r²SCAN's, corrected by a fit to HSE06's own levels at 51 k-points. Near the edges the fit misses a point that is left out of it by about 8 meV, on average.", "The bands have a gap of 5.65 eV, against a gap of 4.53 eV in r²SCAN with spin–orbit coupling.", "Within 0.3 eV of their top, the valence bands have maxima at the zone-boundary point k = (0, 0, 1) (one valley, shared by 2 bands). Here k is in the reciprocal axes of the conventional cell. Valleys with a barrier of under 15 meV between them count as one.", "The highest power factor is sought among the dopings of 10¹⁷ to 10²¹ per cm³ that give the coefficient the carriers' own sign, and leave the Fermi level within 0.5 eV of the gap. At 300, 600 and 900 K it is still rising at one of those limits."], "on_the_method": {"known_error": "In our only tests with gaps over 1 eV in r²SCAN, on three oxides and TiCoSb, whose gaps reach 2.2 eV, it fell short of all 14 measured coefficients, typically by a third."}}, "run_times": {"this_property": ["r²SCAN+SOC single point with band energies, 3 runs (12 atoms, 75 k-points): from 10 s (bands at 15 k-points) to 29 s (bands at 127 k-points) on 16 vCPUs (AMD EPYC), summing to 52 s.", "r²SCAN+SOC single point with band energies (12 atoms, 75 k-points, bands at 8 k-points): 17 s on 4 vCPUs (AMD EPYC).", "Gaussian-process model of a hybrid's correction to the bands, 3 runs: 2 to 4 s each on 4 vCPUs (AMD EPYC), summing to 8 s.", "HSE06+SOC single point with band energies, 2 runs (12 atoms, 32 k-points, light settings): 1.7 min (bands at 19 k-points) and 2.6 min (bands at 24 k-points) on 16 vCPUs (AMD EPYC).", "BoltzTraP2, band interpolation and Boltzmann transport (12 atoms, 22 bands, 132 irreducible k-points): 14 s on 4 vCPUs (AMD EPYC).", "BoltzTraP2, band interpolation and search for valleys (12 atoms, 22 bands, 132 irreducible k-points): 4 s on 4 vCPUs (AMD EPYC).", "Together these used 85 vCPU-minutes."]}}